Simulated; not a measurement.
{"formula": "Cs2LiAcCl6", "space_group": "Fm-3m", "property": "refractive index and optical absorption", "method": {"name": "r²SCAN+rVV10 by independent particles, moved to HSE06's gap, without excitons, local fields, phonons or spin–orbit coupling", "program": "dft", "known_error": "In our tests on 54 crystals with direct gaps over 1.2 eV, it missed the refractive index measured below the gap by 3% on average, while Abbe numbers were about a quarter too high, and absorption near the edge was often only half the measured."}, "notes": ["The onsets rest on HSE06's gap, which is too narrow in such halides, and leave out excitons, which lower a real edge and so take back part of that error. In our tests on five, that gap lay from 1.5 eV under the measured edge of absorption to 0.3 above it.", "The remaining notes are on the crystal's structure and ground state.", "The gap of a halide in r²SCAN+rVV10 is typically 25 to 35% too narrow, by our tests."], "values": {"refractive_index_at_long_wavelengths": 1.7, "electronic_permittivity": 2.88, "refractive_index_at_589_nm": 1.72, "abbe_number": 45, "onset_of_direct_absorption_at_1_per_μm_eV": 6.86, "onset_above_band_gap_eV": 0.23, "onset_of_direct_absorption_at_10_per_μm_eV": 7.03, "direct_absorption_at_589_nm_per_μm": 0, "efficiency_of_an_ideal_solar_cell_0.5_μm_thick_by_direct_absorption_percent": 0.0}, "structure": {"cell": {"a": 10.767}, "sites": [["Cs", "8c", 0.25, 0.25, 0.25], ["Li", "4a", 0, 0, 0], ["Ac", "4b", 0.5, 0.5, 0.5], ["Cl", "24e", 0.2362, 0, 0]], "relaxed_in": "r²SCAN+rVV10", "starting_structure": "a guess, made by putting other elements into another crystal's structure, and relaxing or resizing it with learned potentials"}, "ground_state": {"method": "r²SCAN+rVV10", "program": "dft", "energy_above_hull_meV_per_atom": 44, "magnetic_order": "none"}, "notes_on_the_results": {"notes": ["Every transition is moved up by 0.68 eV, which makes the least direct gap 6.62 eV, as in HSE06. That is also its band gap.", "The transition across r²SCAN+rVV10's least direct gap, at Γ, is forbidden or nearly so: its Kane energy 2|p|²/m is under 0.01 eV. The first transition at that point whose mean Kane energy is 1 eV or more lies 0.28 eV higher.", "Up to 14 eV, the mean ε₂, smoothed by 0.1 eV, has peaks of 4.0 at 7.4 eV, 3.9 at 8.5 eV, 3.8 at 9.4 eV and 4.1 at 10.7 eV."]}, "run_times": {"this_property": ["HSE06 single point with band energies (10 atoms, 16 k-points, bands at 2 k-points): 15 s on 16 vCPUs (Intel Xeon).", "r²SCAN+rVV10 single point with independent-particle optics, 2 runs (10 atoms, 4×4×4 k-mesh): 30 s (1 k-point for the optics, 46 empty bands) and 3.8 min (72 empty bands, k·p interpolation between the k-points) on 4 vCPUs (Intel Xeon).", "Together these used 21 vCPU-minutes."]}}